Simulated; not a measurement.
{"formula": "PdScF6", "space_group": "P-1", "property": "Bader charges", "method": {"name": "r²SCAN, with Bader's analysis of the density", "program": "our DFT code", "known_error": "In our tests on over 100 crystals, our DFT code's and VASP's mean charges of an element differed by 0.01 e in the median, and by about 0.3 e at most, in perchlorates, where our DFT code's match a calculation with all the electrons."}, "notes": ["Sites are numbered by element in the order of the structure's list, and are given only where an element's atoms differ by 0.05 e or more.", "A Bader charge is not an oxidation state: in a salt it's usually smaller, and in an alloy it also counts how the atoms share the space.", "Our own script averages the atoms' charges, and gives any maximum of the density on a bond between two like atoms of a non-metal or metalloid to those atoms.", "The remaining notes are on the crystal's structure and ground state.", "r²SCAN can choose the wrong magnetic order, or give one to a crystal that really has none."], "caution": "The crystal's structure or ground state is in some doubt; see the notes after the results.", "values": {"mean_charges_e": {"Pd": 1.7, "Sc": 2.27, "F": -0.66}, "charges_of_unlike_sites_e": {"F1": -0.64, "F2": -0.64, "F3": -0.7}, "mean_basin_volumes_Å3": {"Pd": 12.1, "Sc": 8.2, "F": 14.6}}, "structure": {"cell": {"a": 5.105, "b": 5.103, "c": 5.514, "alpha": 62.95, "beta": 89.72, "gamma": 61.48}, "sites": [["Pd", "1a", 0, 0, 0], ["Sc", "1f", 0.5, 0, 0.5], ["F", "2i", 0.1141, 0.1318, 0.2458], ["F", "2i", 0.2401, 0.1431, 0.7519], ["F", "2i", 0.3994, 0.4807, 0.2605]], "relaxed_in": "r²SCAN", "starting_structure": "a calculated one from the Alexandria database"}, "ground_state": {"method": "r²SCAN", "program": "our DFT code", "energy_above_hull_meV_per_atom": 61, "magnetic_order": "antiferromagnetic"}, "notes_on_the_results": {"notes": ["The remaining notes are on the crystal's structure and ground state.", "Without a U, the gap in r²SCAN of a compound with moments on an open d shell can be several times too narrow."]}, "run_times": {"this_property": ["Our DFT code, r²SCAN single point with Bader charges (16 atoms, 196 k-points, spin-polarised): 25 s on 16 vCPUs (AMD EPYC)."]}}